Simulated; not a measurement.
{"formula": "AgSn5Te6", "space_group": "C2/m", "property": "Bader charges", "method": {"name": "r²SCAN+rVV10, with Bader's analysis of the density", "program": "our DFT code", "known_error": "In our tests on over 100 crystals, our DFT code's and VASP's mean charges of an element differed by 0.01 e in the median, and by about 0.3 e at most, in perchlorates, where our DFT code's match a calculation with all the electrons."}, "notes": ["A Bader charge is not an oxidation state: in a salt it's usually smaller, and in an alloy it also counts how the atoms share the space.", "Our own script averages the atoms' charges, and gives any maximum of the density on a bond between two like atoms of a non-metal or metalloid to those atoms.", "Electrons between the atoms, as in an electride, count as an atom's unless the density has a maximum there.", "The values leave out spin–orbit coupling."], "structure": {"cell": {"a": 7.622, "b": 13.204, "c": 7.609, "beta": 109.27}, "sites": [["Ag", "2a", 0, 0, 0], ["Sn", "2d", 0, 0.5, 0.5], ["Sn", "4g", 0, 0.3367, 0], ["Sn", "4h", 0, 0.1717, 0.5], ["Te", "4i", 0.2421, 0, 0.7558], ["Te", "8j", 0.2447, 0.1636, 0.2452]], "relaxed_in": "r²SCAN+rVV10", "starting_structure": "a calculated one from the Alexandria database"}, "values": {"mean_charges_e": {"Ag": 0.23, "Sn": 0.69, "Te": -0.61}, "mean_basin_volumes_Å3": {"Ag": 21.6, "Sn": 24.9, "Te": 35.9}}, "ground_state": {"method": "r²SCAN+rVV10", "program": "our DFT code", "energy_above_hull_meV_per_atom": 13, "magnetic_order": "none"}, "run_times": {"this_property": ["Our DFT code, r²SCAN+rVV10 single point with Bader charges (12 atoms, 294 k-points): 24 s on 16 vCPUs (AMD EPYC)."]}}